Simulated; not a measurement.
{"formula": "LiYNi2Ge2", "space_group": "P-3m1", "property": "relaxed structure and formation energy", "method": {"name": "r²SCAN", "program": "dft", "known_error": "On alloys and other crystals with few anions or none in our tests, it missed measured formation enthalpies by 0.05 eV per atom and volumes by 1.5% on average. Its competing phases and elements may have used any of our builds. Put on one zero, their energies agreed within 0.13 meV per atom in nine of ten, but about one magnetic run in fifty ended in another state."}, "notes": ["A learned potential took the relaxation's first steps, and DFT finished it. No distortion of lower symmetry was looked for, except any that an order of spins or orbitals brings, so the crystal may be unstable against one.", "The hull is built from a list of measured and predicted phases of these elements, in the same method. Most of those were relaxed by a learned potential and then loosely by DFT, which in a few left the potential's cell as it was.", "In our tests the cohesive energies of 22 transition metals missed by 0.4 eV per atom on average, and a compound carries its elements' errors in proportion.", "The states at the Fermi level are averaged over about 0.1 eV.", "Our list of phases has no other structure of this formula, so none was compared."], "values": {"formation_energy_eV_per_atom": -0.641, "energy_above_hull_meV_per_atom": 0, "cohesive_energy_eV_per_atom": 4.43, "band_gap_eV": 0.0, "states_at_fermi_level_per_eV_per_atom": 0.49, "unenhanced_sommerfeld_coefficient_mJ_per_K2_per_mol_of_atoms": 1.16, "density_g_per_cm3": 6.42, "volume_Å3_per_atom": 15.46, "magnetic_order": "none", "dimensions_of_bonding": 3, "is_polar": false, "nearest_neighbours_Å": {"Ni–Ge": 2.37, "Li–Ni": 2.53, "Y–Ge": 2.99}, "neighbours": {"Li": "6 Ni at 2.53 Å, 6 Ge at 2.72 Å and 2 Y at 3.28 Å", "Y": "6 Ge at 2.99 Å, 6 Ni at 3.28 Å and 2 Li at 3.28 Å", "Ni": "4 Ge (3 at 2.37 and 1 at 2.38 Å), 3 Li at 2.53 Å, 3 Ni at 3.04 Å and 3 Y at 3.28 Å", "Ge": "4 Ni (3 at 2.37 and 1 at 2.38 Å), 3 Li at 2.72 Å and 3 Y at 2.99 Å"}, "shortest_distances_of_other_pairs_Å": {"Ge–Ge": 3.65}, "lowest_mixture_of_other_formulas": [{"formula": "Li3Ni2Ge2", "space_group": "R-3m", "share_of_atoms": 0.389, "formation_energy_eV_per_atom": -0.399, "structure_is_from": "Alexandria"}, {"formula": "YNiGe", "space_group": "Pnma", "share_of_atoms": 0.333, "formation_energy_eV_per_atom": -0.831, "structure_is_from": "the Materials Project"}, {"formula": "YNi2Ge2", "space_group": "I4/mmm", "share_of_atoms": 0.278, "formation_energy_eV_per_atom": -0.717, "structure_is_from": "the Materials Project"}], "energy_above_that_mixture_meV_per_atom": -9}, "structure": {"cell": {"a": 4.041, "c": 6.558}, "sites": [["Li", "1a", 0, 0, 0], ["Y", "1b", 0, 0, 0.5], ["Ni", "2d", "1/3", "2/3", 0.1491], ["Ge", "2d", "1/3", "2/3", 0.7863]], "relaxed_in": "r²SCAN", "before_relaxation": {"source": "a calculated one from the Alexandria database", "space_group": "P-3m1", "cell": {"a": 4.086, "c": 6.55}, "sites": [["Li", "1a", 0, 0, 0], ["Y", "1b", 0, 0, 0.5], ["Ni", "2d", "1/3", "2/3", 0.1522], ["Ge", "2d", "1/3", "2/3", 0.7838]]}}, "notes_on_the_results": {"notes": ["The formation energy is relative to bcc Li, hcp Y (ferromagnetic in r²SCAN, unlike the real metal; the moments lower that metal by about 40 meV per Y atom), ferromagnetic fcc Ni and diamond Ge.", "The relaxed crystal is itself among the listed phases, one from Alexandria.", "No lower state came from starting with parallel or opposed spins."]}, "run_times": {"relaxation_and_ground_state": ["The learned potential PET-OMat, first guess at the structure, which DFT may not use (6 atoms): 8 s on 4 vCPUs (Intel Xeon).", "r²SCAN single point, 13 runs: from 3 s (6 atoms, 450 k-points, light settings) to 57 s (12 atoms, 288 k-points, spin-polarised, light settings) on 4 vCPUs, summing to 3.6 min.", "r²SCAN relaxation (6 atoms, 450 k-points, 5 steps): 13 s on 4 vCPUs (Intel Xeon 6975P-C).", "r²SCAN single point with band energies (6 atoms, 576 k-points, bands at 274 k-points): 7 s on 4 vCPUs (AMD EPYC 9R45).", "Together these used 16 vCPU-minutes."]}}